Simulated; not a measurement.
{"formula": "RbKNa2O2", "space_group": "P-3m1", "property": "spin–orbit splittings at the band edges", "method": {"name": "r²SCAN with spin–orbit coupling", "program": "dft", "known_error": "In our tests on 11 semiconductors with no atom heavier than tellurium, r²SCAN's split-off energies were typically 5% under the measured ones (in Carrier and Wei, arXiv:cond-mat/0403409), while its gaps are usually too narrow, and its spin splittings have had only one test against measurement (Sakano et al., arXiv:1205.3005)."}, "notes": ["The bands, and so the gap, were made self-consistent with spin–orbit coupling, with no atom moved.", "The crystal has an inversion, which with time reversal keeps every level twofold, so no band's spins are split.", "The remaining notes are on the crystal's structure and ground state.", "The gap in r²SCAN is typically 20 to 30% too narrow, by our tests."], "values": {"r²SCAN_gap_without_the_coupling_eV": 2.49, "r²SCAN_gap_with_the_coupling_eV": 2.48, "valence_top_at": "Γ", "conduction_bottom_at": "Γ", "valence_spin_splitting_meV": 0, "valence_spin_splitting_coefficient_α_eV_Å": 0, "conduction_spin_splitting_meV": 0, "conduction_spin_splitting_coefficient_α_eV_Å": 0}, "structure": {"cell": {"a": 3.954, "c": 7.868}, "sites": [["Rb", "1a", 0, 0, 0], ["K", "1b", 0, 0, 0.5], ["Na", "2d", "1/3", "2/3", 0.2711], ["O", "2d", "1/3", "2/3", 0.7335]], "relaxed_in": "r²SCAN", "starting_structure": "a calculated one from the Alexandria database"}, "ground_state": {"method": "r²SCAN", "program": "dft", "energy_above_hull_meV_per_atom": 63, "magnetic_order": "none"}, "notes_on_the_results": {"notes": ["Without the coupling, neither edge is a threefold level that lies clear of the other bands, so no split-off energy is given."]}, "run_times": {"this_property": ["r²SCAN+SOC single point with band energies (6 atoms, 108 k-points, with a search for the band edges over many further k-points): 6 s on 16 vCPUs (AMD EPYC)."]}}